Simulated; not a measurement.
{"formula": "Fe3CrV4O16", "space_group": "C2", "property": "band gap and magnetic moments under pressure", "method": {"name": "r²SCAN+U (U = 2.5 eV on Fe, 1 eV on Cr and 1 eV on V), from cells of slightly less and more volume with the shape and atoms relaxed, at 0 K", "program": "dft", "known_error": "In our tests of r²SCAN on nine mostly stiff crystals without moments, the gap's dE/d ln V was on average 1.0 eV from the measured one and its dE/dP 7 meV per GPa, though a soft crystal's error per GPa can be many times that, and those tests say nothing of a magnet's slopes."}, "notes": ["The remaining notes are on the crystal's structure and ground state.", "In our tests on oxides, the gap in r²SCAN with a U missed measured ones by 0.5 eV on average, and was about as often too wide as too narrow.", "r²SCAN+U can choose the wrong magnetic order, or give one to a crystal that really has none."], "caution": "The crystal's structure or ground state is in some doubt; see the notes after the results.", "structure": {"cell": {"a": 9.912, "b": 8.927, "c": 6.843, "beta": 107.3}, "sites": [["Fe", "2a", 0, 0, 0], ["Fe", "4c", 0.2068, 0.8084, 0.3663], ["Cr", "2a", 0, 0.6315, 0], ["V", "2b", 0, 0.0575, 0.5], ["V", "2b", 0, 0.5591, 0.5], ["V", "4c", 0.2279, 0.3148, 0.0971], ["O", "4c", 0.046, 0.6542, 0.2999], ["O", "4c", 0.0459, 0.9633, 0.2993], ["O", "4c", 0.1359, 0.4728, 0.0281], ["O", "4c", 0.1362, 0.1567, 0.0266], ["O", "4c", 0.1394, 0.8092, 0.0395], ["O", "4c", 0.1421, 0.161, 0.6092], ["O", "4c", 0.1421, 0.4559, 0.6103], ["O", "4c", 0.2009, 0.8123, 0.6446]], "relaxed_in": "r²SCAN+U (U = 2.5 eV on Fe, 1 eV on Cr and 1 eV on V)", "starting_structure": "a calculated one from the Materials Project"}, "values": {"gap_slope_with_pressure_meV_per_GPa": -9.4, "gap_slope_with_log_volume_eV": 1.4, "least_direct_gap_slope_with_log_volume_eV": 1.13, "log_moment_slope_with_log_volume": 0.13, "hydrostatic_bulk_modulus_GPa": 149}, "ground_state": {"method": "r²SCAN+U", "program": "dft", "energy_above_hull_meV_per_atom": 13, "band_gap_eV": 2.12, "magnetic_order": "antiferromagnetic"}, "notes_on_the_results": {"notes": ["With 2% less and more volume (steps of 0.02 in ln V), and the shape and atoms relaxed, in the same magnetic order, the pressure changes by +3.09 and −2.86 GPa, which is a bulk modulus of 149 GPa. Each 1% of volume changes a by 0.32%, b by 0.40% and c by 0.21%, and the angles too.", "The r²SCAN+U gap changes by −31 meV when squeezed and by +25 meV when stretched, so dE/d ln V is 1.40 eV and dE/dP is −9.4 meV per GPa.", "The least direct gap changes by −26 meV when squeezed and by +19 meV when stretched, so its dE/d ln V is 1.13 eV and its dE/dP is −7.6 meV per GPa.", "The integral of the spin density's size, which is 0.72 μB per atom, changes by −0.26% when squeezed and by +0.25% when stretched, so d ln m/d ln V is 0.13.", "The remaining notes are on the crystal's structure and ground state.", "In rougher runs, whose k-points may differ, another magnetic order lies only 2.5 meV per Fe or Cr atom above the one that is given, and has a gap in r²SCAN+U that is about 0.3 eV narrower."]}, "run_times": {"this_property": ["r²SCAN+U relaxation in a fixed cell, 7 runs (48 atoms, 72 k-points, spin-polarised): from 95 s (1 step) to 5.3 min (5 steps) on 16 vCPUs, summing to 23 min.", "r²SCAN+U single point with band energies, 3 runs (48 atoms, 72 k-points, spin-polarised): from 93 s (bands at 28 k-points) to 1.7 min (bands at 27 k-points) on 16 vCPUs (AMD EPYC), summing to 4.9 min.", "Together these used 7.5 vCPU-hours."]}}